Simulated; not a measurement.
{"material": "amorphous Ta₄₈Al₂₇Hf₂₅ oxide", "nominal_atomic_percent": {"Al": 8.7, "Hf": 8.05, "O": 67.79, "Ta": 15.46}, "how_its_cells_were_made": "The learned potential PET-MAD-S 1.6 cooled 6 melts of about 99 atoms (starting temperature 4100 to 4500 K) at 90 to 99 K/ps, with its pressure corrected to DFT's, to 45% of their starting temperature, and then to 300 K in a few ps. VASP, in r²SCAN+rVV10 without spin, then relaxed each glass's atoms and volume at 0 K. Springs kept the hot anions from pairing. So fast a quench leaves more disorder than a real glass has, and the composition may really crystallise or unmix.", "cell": "Number 2 of 6. One cell's values scatter about the glass's.", "atoms_in_the_cell": {"Al": 8, "Hf": 8, "O": 68, "Ta": 16}, "structure": {"method": "A learned potential's quench, last relaxed in r²SCAN+rVV10 by our DFT code.", "cubic_cell_side_angstrom": 10.863, "positions_angstrom": {"Al": [[8.86, 4.12, 5.69], [4.06, 5.21, 6.37], [3.82, 0.3, 2.13], [6.93, 5.39, 0.2], [3.31, 2.67, 7.07], [10.67, 9.47, 2.66], [0.33, 6.92, 1.56], [10.48, 10.79, 8.96]], "Hf": [[1.09, 1.1, 0.45], [9.13, 0.21, 5.01], [4.07, 8.23, 6.4], [2.14, 0.05, 5.14], [7.58, 10.21, 1.58], [1.13, 4.16, 2.14], [1.24, 5.49, 5.47], [9.25, 2.64, 0.5]], "O": [[2.59, 4.18, 6.32], [3.31, 4.15, 2.11], [9.2, 5.15, 4.29], [1.11, 4.06, 4.06], [9.16, 9.42, 6.07], [0.99, 9.44, 4.07], [1.71, 5.89, 1.04], [8.57, 4.26, 7.55], [8.21, 6.57, 0.63], [3.2, 2.39, 8.85], [1.59, 6.67, 3.82], [6.67, 5.04, 9.39], [9.02, 9.27, 0.53], [10.1, 9.08, 8.73], [9.24, 2.38, 5.49], [6.31, 8.75, 2.0], [3.71, 9.38, 2.02], [4.38, 1.42, 6.24], [10.03, 1.12, 10.26], [0.08, 7.25, 10.67], [3.27, 7.88, 10.73], [9.07, 10.29, 3.17], [0.49, 10.8, 1.75], [8.0, 6.86, 6.55], [5.86, 7.85, 10.46], [1.1, 5.43, 8.74], [9.92, 7.78, 2.52], [3.02, 0.77, 3.61], [10.71, 2.56, 1.73], [10.85, 7.03, 6.27], [3.95, 6.97, 2.7], [0.21, 0.79, 5.01], [10.65, 4.28, 6.38], [5.55, 6.11, 6.95], [6.88, 10.53, 10.56], [7.75, 8.39, 8.92], [5.21, 2.85, 0.12], [7.53, 3.85, 0.96], [2.81, 9.92, 7.15], [10.33, 5.39, 1.99], [2.95, 6.64, 6.25], [3.39, 5.04, 9.98], [7.08, 4.53, 5.66], [3.08, 1.29, 0.83], [4.54, 8.44, 8.3], [8.08, 7.55, 4.15], [9.51, 6.52, 8.67], [9.63, 4.19, 10.2], [10.08, 0.7, 7.43], [6.77, 5.77, 3.2], [1.91, 1.68, 6.5], [6.23, 10.39, 7.61], [5.64, 8.03, 5.21], [4.69, 5.34, 4.68], [5.43, 5.87, 1.08], [6.79, 2.45, 7.7], [7.96, 1.43, 1.55], [1.57, 3.21, 0.18], [1.27, 8.43, 1.82], [1.36, 10.69, 9.59], [5.69, 3.34, 3.02], [0.23, 2.87, 8.36], [4.34, 10.22, 9.97], [5.59, 0.62, 2.05], [4.74, 3.83, 7.32], [3.31, 9.18, 4.77], [1.86, 7.89, 8.74], [7.16, 0.73, 5.12]], "Ta": [[8.69, 6.29, 2.9], [6.72, 6.51, 5.14], [2.86, 9.47, 9.02], [6.08, 9.38, 9.32], [9.48, 7.9, 7.12], [3.37, 3.2, 10.46], [10.26, 4.62, 8.52], [6.24, 2.36, 1.58], [2.43, 8.26, 3.29], [4.81, 7.92, 1.16], [9.13, 7.81, 10.2], [6.15, 1.08, 6.63], [4.76, 5.09, 2.82], [0.06, 2.18, 6.57], [6.56, 4.47, 7.64], [2.02, 6.46, 10.07]]}}, "density": {"method": "The volume that VASP's r²SCAN+rVV10 gave after the learned potential's quench.", "known_error": "It was 4% from the measured density (root mean square) in 45 oxide glasses and dense films.", "g_per_cm3": 7.29}, "thermal_conductivity": {"method": "Calculated by the harmonic theory of Allen and Feldman, in r²SCAN+rVV10 without spin, by our plane-wave PAW DFT code. That relaxed the cell's atoms again at its volume, to 0.003 eV/Å, and found its force constants by perturbation theory, at 500 eV and Γ. They were interpolated to 4×4×4 wavevectors, with the long-ranged forces of the Born charges. A mode's diffusivity sums its couplings to the others by the heat flux, and we gave that sum's delta function a Gaussian's standard deviation of 1.2 meV, which is four spacings of the lower half of the modes. The modes have Bose–Einstein statistics, and the structure is frozen at every temperature. Anharmonicity, the long free paths of sound waves, any electrons' heat and a film's interfaces are left out.", "known_error": "It usually reads low, and it failed its check on films. For about 55 bulk oxide glasses at room temperature, it gave a median 0.8 of the measured value, and 0.65 to 1.1 for eight in ten. About a quarter of those were measured as diffusivities, which we multiplied by our own heat capacities. For 19 oxide and nitride films the median was 0.8 too, but that range was 0.5 to 1.6, and it predicted the changes between one laboratory's films no better than assuming none. In–Zn and In–Ga–Zn oxides read 0.45 to 0.75, and no oxide of Hf or Zr could be checked. Other temperatures are nearly unchecked, and the cold values can be much lower still, as Si₃N₄'s was at 100 K.", "at_300_k_w_per_m_k": 0.694, "along_x_y_and_z_at_300_k_w_per_m_k": [0.773, 0.66, 0.65], "by_temperature_w_per_m_k": {"100 K": 0.341, "150 K": 0.467, "200 K": 0.564, "250 K": 0.638, "300 K": 0.694, "400 K": 0.769, "500 K": 0.812, "600 K": 0.839}}, "dielectric_response": {"method": "Perturbation theory in r²SCAN+rVV10 by our DFT code, on a shifted 2×2×2 mesh, with the ions' part from the harmonic modes at Γ. One soft mode can dominate that part in a cell.", "known_error": "These weren't themselves checked against measurements. In 356 oxide cells both constants were a median 2% above those of a method in VASP, whose static constant erred by about 25% against measured oxides. That one was 1.6 to 1.8 times too high for five of nine films with much La or Zr, and only 0.4 to 0.6 of the four highest measured constants, those of Nb₂O₅, SrTa₂O₆, LaLuO₃ and a bismuth borate.", "electronic_dielectric_constant": 3.97, "static_dielectric_constant": 14.7, "mean_born_charges_e": {"Al": 3.13, "Hf": 5.01, "O": -2.31, "Ta": 5.74}}, "run_times": ["r²SCAN+rVV10 relaxation, perturbation theory with a field and Allen–Feldman sums in our DFT code (100 atoms): 684 s on 16 vCPUs (AMD EPYC)."]}